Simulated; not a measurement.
{"formula": "UCI", "space_group": "C2/m", "property": "Bader charges", "method": {"name": "r²SCAN+rVV10, with Bader's analysis of the density", "program": "our DFT code", "known_error": "In our tests on over 100 crystals, our DFT code's and VASP's mean charges of an element differed by 0.01 e in the median, and by about 0.3 e at most, in perchlorates, where our DFT code's match a calculation with all the electrons."}, "notes": ["A Bader charge is not an oxidation state: in a salt it's usually smaller, and in an alloy it also counts how the atoms share the space.", "Our own script averages the atoms' charges, and gives any maximum of the density on a bond between two like atoms of a non-metal or metalloid to those atoms.", "Electrons between the atoms, as in an electride, count as an atom's unless the density has a maximum there.", "The values leave out spin–orbit coupling.", "The remaining notes are on the crystal's structure and ground state.", "A partly filled 5f shell has several states in r²SCAN, and a calculation can end in one that is up to 0.1 eV per atom above the lowest, with another gap and another ranking of the magnetic orders. In our tests, r²SCAN's volumes for metals with moments on uranium ran from 4% too small to 7% too large.", "DFT can miss strong correlation in the 5f bands of uranium, so the real states at the Fermi level may be quite different.", "Without a U, r²SCAN+rVV10 can turn an insulating oxide or halide with moments into a metal.", "r²SCAN+rVV10 can give a metal moments that are too large, or that the real one lacks, and can choose the wrong order."], "caution": "The crystal's structure or ground state is in some doubt; see the notes after the results.", "structure": {"cell": {"a": 7.316, "b": 3.786, "c": 10.546, "beta": 93.17}, "sites": [["U", "4i", 0.1454, 0, 0.127], ["C", "4i", 0.4199, 0, 0.0335], ["I", "4i", 0.1683, 0, 0.6647]], "relaxed_in": "r²SCAN+rVV10", "starting_structure": "a calculated one from the Alexandria database"}, "values": {"mean_charges_e": {"U": 1.83, "C": -1.24, "I": -0.59}, "mean_basin_volumes_Å3": {"U": 19.9, "C": 12.2, "I": 40.8}}, "ground_state": {"method": "r²SCAN+rVV10", "program": "our DFT code", "energy_above_hull_meV_per_atom": 0, "magnetic_order": "antiferromagnetic"}, "notes_on_the_results": {"notes": ["The remaining notes are on the crystal's structure and ground state.", "The ground state's moments on uranium are the spins alone, without the orbital moments that spin–orbit coupling brings. The real moments on uranium, and their order, may be quite different, and in many such metals they vanish.", "Spin–orbit coupling takes the ground state's density of states at the Fermi level from 0.29 to 0.47 per eV per atom."]}, "run_times": {"this_property": ["Our DFT code, r²SCAN+rVV10 single point with Bader charges (6 atoms, 676 k-points, spin-polarised): 4.8 min on 16 vCPUs (Intel Xeon)."]}}